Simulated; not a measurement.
{"formula": "Bi2W2O9", "space_group": "Pbcn", "property": "point defect", "of": {"defect": "Bi on W's site"}, "method": {"name": "r²SCAN supercell at one k-point, searched from several starting structures in PBEsol, relaxed in VASP, given its energies by single points in our DFT code, corrected for its size, and set against HSE06's band edges", "program": "VASP 6.6.1 for the supercells' structures, with our DFT code for their energies, our DFT code for the band edges and the permittivity, and pydefect 0.10.1 for the correction", "known_error": "This sort of defect wasn't checked systematically, but donors' levels deeper than 0.1 eV were 0.4 eV from measured ones on average, and anion vacancies' 0.6 eV, and localised holes were up to 0.8 eV too deep; formation energies were 0.5 eV off for Schottky and Frenkel pairs, nearly all in halides, and a like calculation of neutral oxygen vacancies was 0.8 eV off. All those tests but the oxygen vacancies' had VASP's energies for the supercells, and not our DFT code's. The cells weren't relaxed again in our DFT code, which would usually change the energies only slightly. A capture's relaxation and emission peak are more sensitive to that."}, "notes": ["O₂ is taken as no richer than at 1000 K and 1 bar, and all else is at 0 K."], "caution": "Some of these results are doubtful; see the notes after them.", "values": {"host_band_gap_eV": 3.57, "stable_charges": null, "transition_levels": [{"charges": "+2/+1", "above_valence_band_eV": null, "below_conduction_band_eV": null}, {"charges": "+1/0", "above_valence_band_eV": null, "below_conduction_band_eV": null}, {"charges": "0/-1", "above_valence_band_eV": 0.7, "below_conduction_band_eV": 2.86, "kind": "hole localised at the defect"}], "formation_energy_with_fermi_level_at_valence_band_top_eV": {"+2": 3.17, "+1": null, "0": 4.21, "-1": 4.91}, "formation_energy_with_fermi_level_in_mid_gap_eV": 3.13, "growth_for_these_energies": {"favours_the_defect": "most", "chemical_potentials_from_elements_at_0_K_eV": {"Bi": -1.99, "W": -6.01}, "in_equilibrium_with": ["O₂ gas at 1000 K and 1 bar", "solid Bi₂WO₆ from the Materials Project"]}, "opposite_growth": {"chemical_potentials_from_elements_at_0_K_eV": {"Bi": 0.0, "W": -1.91}, "in_equilibrium_with": ["elemental Bi", "solid W₉O₂₆ (structure by analogy)"], "adds_to_formation_energy_eV": 2.12}, "unpaired_electrons": {"+2": 1, "+1": 0, "0": 1, "-1": 0}, "capture_of_a_carrier": {"charge_before": 0, "captures": "electron", "zero_phonon_line_eV": 2.86, "relaxation_energy_eV": 1.24, "mean_phonon_energy_meV": 55, "huang_rhys_factor": 22.6, "classical_barrier_to_nonradiative_capture_eV": 0.53, "emission_peak_if_radiative_eV": 1.62, "emission_width_at_300_K_eV": 0.69}}, "structure": {"cell": {"a": 23.836, "b": 5.436, "c": 5.458}, "sites": [["Bi", "8d", 0.1963, 0.2282, 0.1342], ["W", "8d", 0.0764, 0.2543, 0.6666], ["O", "4c", 0, 0.6911, 0.25], ["O", "8d", 0.0655, 0.0424, 0.4254], ["O", "8d", 0.0879, 0.4694, 0.9937], ["O", "8d", 0.1515, 0.1809, 0.7268], ["O", "8d", 0.2498, 0.012, 0.4141]], "relaxed_in": "r²SCAN", "starting_structure": "a measured one from the Crystallography Open Database"}, "ground_state": {"method": "r²SCAN", "program": "our DFT code", "energy_above_hull_meV_per_atom": 0, "magnetic_order": "none"}, "notes_on_the_results": {"notes": ["Charges from +3 to −1 were calculated, in a supercell of 208 atoms whose images lie 10.9 Å apart. There, at one mean-value k-point, away from Γ, VASP relaxed 16 defect structures with PBEsol, and then, with r²SCAN, the best at each charge that the defect held. A relaxation stops, often at its first step in the second functional, once it is predicted to gain under 4 meV more in the first or 8 meV in the second, and that gain is counted. One that runs out of steps may have up to 50 meV left. The size correction (after Kumagai and Oba) uses a static permittivity of 31 to 56 by axis. Of two sites it is on the one that is lowest at a charge of −1, by 0.01 eV in PBEsol. Its other charges were started only there, and on another site its levels may differ.", "Aligned by the mean electrostatic potential, HSE06's valence-band top lies 0.51 eV below r²SCAN's, and its conduction-band bottom 0.33 eV above r²SCAN's, whose gap is 2.73 eV with the supercell's settings. These values leave out spin–orbit coupling, which narrows the ground state's gap by 0.09 eV. Unless it is said below, a deep level stays put while those edges move, so its depth changes by that edge's shift.", "The formation energies and levels are from single points in our DFT code with r²SCAN, at the same k-point, on the structures that VASP relaxed: the perfect cell's and the defect's at charges of +2, +1, 0 and −1, and also as the trapped hole distorts it. The elements' energies are our DFT code's too, as the chemical potentials are. The structures, the spins, the orbitals that decide which states count and the relaxation that follows a capture are VASP's. So are r²SCAN's own gap and band edges above, and the energy by which the perfect crystal traps a carrier, which therefore compares only roughly with the energies here.", "At the level (0/−1) the hole is localised on a pair of O that were 2.67 Å apart. Its energy is taken from the orbital that it empties, in the distorted cell with that orbital filled, since r²SCAN would spread it out, and moves with the valence-band top from r²SCAN to HSE06.", "At a charge of −1, it has 6 O at 2.04 to 2.21 Å, where W had 6 O at 1.77 to 2.16 Å. At a charge of +2, with one unpaired electron and 90% of the atoms' spin on two O, it has 6 O at 1.99 to 2.38 Å, where W had 6 O at 1.77 to 2.16 Å, and lies 0.7 Å off the site, and one O atom has moved 1.1 Å off its site, and two O have formed a bond of 1.37 Å. At a charge of 0 the defect has the localised hole. It is shared by two O, which close from 2.67 to 2.34 Å and hold 64% and 26% of its orbital.", "At a charge of 0 the defect can capture an electron from the conduction-band bottom, which frees 2.86 eV. The atoms then move, by 4.3 amu^½ Å in mass-weighted distance, and give 1.24 eV to phonons, so the emission peaks at 1.62 eV. Of that relaxation, 0.16 eV is the correction for the cell's size, mostly for the ions' polarisation beyond it. The motion and its forces are only those within the cell. By the forces that set off that motion, the phonons' mean energy is 55 meV, and so the Huang–Rhys factor is 23. That makes the band 0.62 eV wide at half its height in the cold, and 0.69 eV at 300 K. The two states' parabolas cross 0.53 eV up, which is the classical barrier to capture without light. Any error in HSE06's gap passes into these energies. Stiff modes rule the phonons' mean energy, so the Huang–Rhys factor is a lower bound. The electron is taken from its band's edge, though by this method it first traps itself in this crystal, by perhaps 0.19 eV, which would lower the zero-phonon line by as much. In our tests in GaN, this method's emission peaks were 0.15 to 0.9 eV too low.", "The closed shell at a charge of +1 came out unstable beside a stable open one, from whose structure it wasn't started. So a lower form or spin of it may have been missed, and its energy and levels aren't settled. By this method a hole also traps itself in the perfect crystal, by 0.36 eV, so no more than the rest of its depth binds it to the defect.", "These numbers aren't settled, and are only for information. The charges that came out stable are +2, 0 and −1. With the Fermi level at the valence-band top, the formation energy came out at 4.15 eV at a charge of +1. Counted from the valence-band top, the runs put the level (+2/0) at 0.52 eV.", "Its structure at a charge of +1 isn't described here, and may differ by bonds that are broken or made. No charge more negative than −1 was calculated, so any level at which this Bi takes electrons into its own s shell is missing. Only the nearest neighbours are listed, so longer bonds may be left out. In such a compound of Bi and W, HSE06's gap may be too wide as well as too narrow, and the levels' depths err with it. The edges' error also passes into the formation energies of charged states, and of those with a shallow or localised carrier.", "The remaining notes are on the crystal's structure and ground state.", "The crystal's relaxation began in space group Pna2_1 with 52 atoms in the primitive cell, and ended within 0.03 Å of the higher symmetry of space group Pbcn.", "Without spin–orbit coupling, a wide gap in r²SCAN of an oxide of Bi is typically within about 10% of the measured edge of absorption."]}, "run_times": {"this_property": ["Our DFT code, r²SCAN single point, 5 runs: from 45 s (52 atoms, 18 k-points) to 10 min (208 atoms, 1 k-point, charged cell) on 4 vCPUs, summing to 29 min.", "Our DFT code, r²SCAN single point, 3 runs: from 35 s (52 atoms, 50 k-points) to 5.2 min (208 atoms, 1 k-point, spin-polarised) on 16 vCPUs, summing to 7.8 min.", "Our DFT code, HSE06 single point with band energies (52 atoms, 18 k-points, bands at 4 k-points): 6.8 min on 32 vCPUs (AMD EPYC).", "Our DFT code, r²SCAN single point with band energies (52 atoms, 30 k-points, bands at 4 k-points): 36 s on 16 vCPUs (AMD EPYC).", "Our DFT code, r²SCAN single point with band energies (52 atoms, 30 k-points, bands at 14 k-points): 8.3 min on 4 vCPUs (Intel Xeon).", "Our DFT code, r²SCAN DFPT Γ-point phonons, permittivity and Born charges with their ground state (52 atoms, 24 k-points, further k-points of its own for the field's response): 12 min on 16 vCPUs (AMD EPYC).", "pydefect, finite-size charge corrections, 26 runs: 2 to 12 s each on 4 vCPUs, summing to 1.8 min.", "Its runs, timed or not, include those on the perfect crystal, and any on an element, but not those behind its hull of competing phases."]}}